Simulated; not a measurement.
{"formula": "Co2Br3Cl", "space_group": "Pmm2", "property": "band gap", "method": {"name": "HSE06, without phonons or spin–orbit coupling", "program": "dft", "known_error": "In our tests on 44 magnetic insulators of 3d metals, HSE06 missed the measured gap, mostly an edge of absorption, by 0.7 eV on average, and was usually too wide."}, "notes": ["Whether the gap is direct is judged in the zone of the magnetic cell, which is twice as large as the crystal's primitive cell and folds its bands.", "Excitations within a partly filled d shell can absorb light far below this gap.", "The remaining notes are on the crystal's structure and ground state.", "r²SCAN+U+rVV10 can choose the wrong magnetic order, or give one to a crystal that really has none."], "structure": {"cell": {"a": 3.794, "b": 3.836, "c": 11.136}, "sites": [["Co", "1a", 0, 0, 0], ["Co", "1d", 0.5, 0.5, 0.4851], ["Br", "1b", 0, 0.5, 0.3511], ["Br", "1b", 0, 0.5, 0.8678], ["Br", "1c", 0.5, 0, 0.6176], ["Cl", "1c", 0.5, 0, 0.1159]], "relaxed_in": "r²SCAN+U+rVV10 (U = 2.3 eV on Co)", "starting_structure": "a calculated one from the Open Quantum Materials Database"}, "values": {"band_gap_eV": 3.64, "gap_type": "indirect", "least_direct_gap_eV": 3.82, "sizes_of_the_largest_moments_within_atomic_spheres_μB": {"Co": 2.6}}, "ground_state": {"method": "r²SCAN+U+rVV10", "program": "dft", "energy_above_hull_meV_per_atom": 56, "band_gap_eV": 2.67, "magnetic_order": "antiferromagnetic"}, "run_times": {"this_property": ["HSE06 single point with band energies (12 atoms, 24 k-points, bands at 4 k-points, spin-polarised): 22 s on 16 vCPUs (AMD EPYC)."]}}